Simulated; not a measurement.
{"material": "amorphous Zr₇₈Si₂₂ oxide", "family": "amorphous high-κ oxides", "design": {"base": "Zr", "second": "Si", "second_percent": 22, "third": null, "third_percent": 0, "fourth": null, "fourth_percent": 0, "nitrogen": 0}, "nominal_atomic_percent": {"O": 66.67, "Si": 7.33, "Zr": 26.0}, "method": "One cell of this glass, which learned potentials quenched from the melt and DFT then relaxed. One cell's values scatter about the glass's. Springs kept the hot anions from pairing. So fast a quench leaves more disorder than a real glass has, and the composition may really crystallise or unmix. VASP then calculated the cells in r²SCAN+rVV10 at one k-point, without spin. A cell counts as relaxed if no force is over 0.15 eV/Å. A learned potential proposes how the ions follow a strain or a field, and directions in which it slides are pinned. That can leave one cell's modulus a fifth too high. The moduli are Voigt's averages, an upper bound. Neighbours are counted within 1.32 times the cation's usual distance to its three nearest anions, and their means are over the cations. The mean bond length averages each kind of bond's median. The formation energy is from the elements' crystals and molecules, whose runs had their own cutoff and k-meshes, with no correction. The electrons' responses are plain r²SCAN's. The spectrum is of independent electrons on a finer mesh, with the empty bands raised by HSE06's shift. Tauc's line is fitted where α is 30,000 to 200,000 per cm, and no gap is given where it ends well below the cells' lowest transitions. The index is at 633 nm, from ε∞ in a finite field, with that spectrum's dispersion.", "check_against_measurements": {"summary": "Against measurements on dense films and bulk glasses of oxides and oxynitrides, this method's mean error, and its root-mean-square error in a change, were: density 1% low and 5% (45 cases); Young's modulus 18% low and 21% (29 cases); index 1% high and 3% (34 cases); dielectric constant κ 3% low and 37% (76 cases); Tauc gap 13% low and 23% (31 cases, and 1 with no value). Over amorphous materials of all sorts, they were 1% high and 2% for 50 bond lengths, and 1% high and 13% for 53 coordination numbers. No formation energy or thermal conductivity was compared.", "properties": {"density": {"bar": "met", "least_change_taken_as_resolved": "12%"}, "Young's modulus": {"bar": "missed, with an error in a change of 21% (23% among films), against a bar of 11% and 64% for predicting no change", "least_change_taken_as_resolved": "26%"}, "refractive index": {"bar": "missed, with an error in a change of 4.1% among films, against a bar of 3.5% and 19% for predicting no change", "least_change_taken_as_resolved": "7%"}, "dielectric constant κ": {"bar": "missed, with an error in a change of 37% (45% among films), against a bar of 15% and 90% for predicting no change", "least_change_taken_as_resolved": "57%"}, "Tauc gap": {"bar": "missed, with an error in a change of 23%, against a bar of 9% and 39% for predicting no change", "least_change_taken_as_resolved": "26%"}, "mean bond length": {"bar": "missed, with an error in a change of 2.7% among films, against a bar of 2% and 22% for predicting no change", "least_change_taken_as_resolved": "4%"}, "mean coordination number": {"bar": "missed, with an error in a change of 13% (15% among films), against a bar of 10% and 69% for predicting no change", "least_change_taken_as_resolved": "17%"}}}, "known_limit": "In the comparison with measurements, five of nine films with much La or Zr had a calculated κ of 1.6 to 1.8 times the measured one, though two of LaLuO₃ had a third too little. So a rise in κ that comes from adding either may not be real.", "atoms_in_the_cell": {"O": 66, "Si": 7, "Zr": 26}, "density_g_per_cm3": 4.871, "youngs_modulus_gpa": 125.989, "mean_coordination": 5.939, "mean_bond_length_angstrom": 2.051, "formation_energy_ev_per_atom": -3.48, "bulk_modulus_gpa": 104.194, "shear_modulus_gpa": 48.514, "failures": [], "structure_from_the_learned_potential": {"cubic_cell_side_angstrom": 10.75, "positions_angstrom": {"O": [[5.985, 8.139, 6.912], [4.916, 6.917, 5.112], [1.833, 0.221, 4.442], [10.315, 8.391, 8.379], [6.599, 6.518, 1.099], [10.241, 1.122, 5.206], [4.84, 10.276, 5.006], [10.304, 5.718, 7.702], [10.142, 0.42, 7.977], [9.815, 4.68, 10.533], [8.517, 7.414, 6.679], [2.212, 4.202, 8.86], [0.342, 2.307, 9.615], [7.479, 4.669, 7.178], [7.317, 2.724, 4.767], [4.55, 2.345, 6.117], [9.271, 1.188, 2.891], [2.147, 3.971, 6.303], [3.13, 6.794, 6.985], [4.24, 0.21, 2.69], [10.666, 8.42, 0.734], [1.527, 4.683, 1.755], [3.213, 10.278, 0.327], [7.232, 4.47, 10.024], [3.455, 4.99, 0.117], [8.434, 2.354, 9.004], [7.214, 1.119, 6.676], [9.312, 6.202, 1.88], [6.948, 4.64, 2.935], [7.369, 6.853, 4.418], [10.671, 3.681, 4.137], [1.084, 0.068, 2.067], [8.693, 8.72, 2.93], [5.497, 8.633, 2.863], [4.208, 5.41, 3.144], [5.721, 4.546, 5.249], [8.15, 9.716, 5.566], [1.482, 6.491, 9.999], [3.431, 8.172, 9.481], [4.936, 10.223, 7.749], [9.503, 0.514, 0.245], [0.072, 7.627, 3.079], [1.051, 10.011, 9.905], [2.427, 2.645, 3.528], [2.781, 1.337, 9.189], [5.482, 3.514, 0.912], [5.486, 6.563, 9.137], [8.416, 6.625, 9.075], [8.402, 8.359, 0.483], [2.499, 8.076, 1.95], [5.537, 0.752, 0.342], [2.888, 8.472, 4.6], [8.138, 2.694, 1.069], [2.243, 1.429, 6.491], [9.976, 6.017, 4.976], [3.137, 1.949, 1.029], [4.972, 2.759, 3.432], [6.798, 0.201, 3.404], [10.099, 3.169, 7.378], [0.121, 2.382, 1.43], [1.743, 5.7, 4.612], [5.417, 2.51, 8.63], [0.169, 9.121, 5.203], [2.343, 9.558, 7.214], [4.407, 4.65, 7.436], [7.645, 9.366, 9.041]], "Si": [[4.132, 0.632, 1.1], [6.225, 3.614, 3.963], [9.968, 1.942, 8.493], [9.503, 7.118, 7.919], [5.457, 10.105, 3.487], [9.366, 1.686, 1.358], [9.456, 7.886, 1.761]], "Zr": [[1.532, 9.118, 3.387], [0.258, 4.522, 5.994], [1.93, 8.28, 0.144], [5.793, 6.692, 3.086], [3.207, 2.796, 7.761], [1.365, 0.999, 0.202], [6.925, 9.908, 7.234], [6.429, 2.462, 10.382], [1.129, 4.619, 10.503], [3.338, 10.18, 8.865], [9.28, 7.984, 4.715], [8.202, 0.827, 4.692], [3.692, 3.937, 1.841], [6.672, 6.373, 6.199], [0.385, 5.546, 3.204], [3.951, 8.573, 6.205], [7.921, 4.844, 1.121], [3.552, 5.366, 5.539], [6.31, 2.974, 6.85], [0.582, 1.705, 3.496], [0.783, 10.694, 6.367], [3.558, 1.423, 4.64], [6.88, 7.534, 10.039], [3.559, 5.978, 8.969], [9.652, 9.521, 9.954], [8.821, 4.456, 8.757]]}}, "structure_relaxed_by_dft": {"cubic_cell_side_angstrom": 10.731, "positions_angstrom": {"O": [[5.947, 8.093, 6.977], [4.899, 6.91, 5.098], [1.822, 0.248, 4.462], [10.304, 8.395, 8.349], [6.593, 6.523, 1.083], [10.228, 1.147, 5.229], [4.912, 10.236, 5.033], [10.29, 5.726, 7.685], [10.123, 0.424, 7.983], [9.808, 4.684, 10.519], [8.494, 7.405, 6.655], [2.154, 4.243, 8.727], [0.361, 2.326, 9.608], [7.461, 4.674, 7.181], [7.337, 2.729, 4.759], [4.554, 2.347, 6.104], [9.274, 1.178, 2.898], [2.178, 3.89, 6.21], [3.106, 6.749, 6.958], [4.232, 0.186, 2.72], [10.639, 8.446, 0.716], [1.525, 4.659, 1.758], [3.214, 10.233, 0.338], [7.226, 4.452, 10.003], [3.39, 4.851, 0.058], [8.425, 2.361, 8.994], [7.212, 1.125, 6.667], [9.294, 6.209, 1.855], [6.937, 4.638, 2.915], [7.343, 6.831, 4.417], [10.667, 3.687, 4.126], [1.094, 0.057, 2.079], [8.635, 8.715, 2.906], [5.519, 8.627, 2.839], [4.2, 5.376, 3.144], [5.731, 4.54, 5.225], [8.085, 9.691, 5.534], [1.486, 6.473, 9.994], [3.446, 8.165, 9.448], [4.881, 10.219, 7.729], [9.521, 0.531, 0.246], [0.04, 7.635, 3.066], [1.069, 10.007, 9.867], [2.44, 2.648, 3.553], [2.808, 1.371, 9.256], [5.462, 3.501, 0.915], [5.468, 6.485, 9.154], [8.383, 6.628, 9.052], [8.38, 8.358, 0.447], [2.452, 8.008, 1.948], [5.54, 0.735, 0.367], [2.891, 8.517, 4.595], [8.13, 2.7, 1.08], [2.289, 1.346, 6.576], [9.954, 6.006, 4.946], [3.127, 1.911, 1.088], [4.98, 2.729, 3.431], [6.799, 0.251, 3.369], [10.102, 3.178, 7.37], [0.135, 2.386, 1.444], [1.73, 5.712, 4.609], [5.41, 2.506, 8.62], [0.135, 9.12, 5.174], [2.296, 9.472, 7.211], [4.424, 4.635, 7.395], [7.614, 9.374, 9.001]], "Si": [[4.131, 0.604, 1.122], [6.236, 3.6, 3.943], [9.96, 1.956, 8.485], [9.477, 7.122, 7.901], [5.488, 10.086, 3.491], [9.358, 1.694, 1.368], [9.428, 7.894, 1.737]], "Zr": [[1.519, 9.111, 3.379], [0.291, 4.55, 5.984], [1.92, 8.257, 0.134], [5.789, 6.679, 3.08], [3.217, 2.79, 7.767], [1.367, 0.994, 0.219], [6.866, 9.908, 7.198], [6.42, 2.449, 10.372], [1.151, 4.565, 10.461], [3.277, 10.18, 8.841], [9.226, 7.969, 4.685], [8.202, 0.83, 4.689], [3.663, 3.9, 1.846], [6.643, 6.353, 6.216], [0.38, 5.552, 3.173], [3.929, 8.531, 6.219], [7.91, 4.857, 1.105], [3.551, 5.317, 5.483], [6.306, 2.981, 6.837], [0.585, 1.729, 3.517], [0.776, 10.645, 6.374], [3.574, 1.408, 4.648], [6.823, 7.562, 10.004], [3.539, 5.979, 8.918], [9.62, 9.531, 9.908], [8.819, 4.467, 8.743]]}}, "run_times": ["melt and quench on the learned potential PET-MAD-S 1.6 (with VASP's single points, to correct its pressure), 6 runs (99 to 102 atoms): 4,389 to 6,895 s each on 4 vCPUs (AMD EPYC, Intel Xeon).", "r²SCAN+rVV10 relaxation in VASP, 6 runs (99 to 102 atoms): 283 to 680 s each on 16 vCPUs (AMD EPYC, Intel Xeon).", "r²SCAN response to a field in VASP, 4 runs (99 to 102 atoms): 1,019 to 2,737 s each on 16 vCPUs (AMD EPYC, Intel Xeon).", "r²SCAN+rVV10 force constants in VASP, 4 runs (99 to 102 atoms): 545 to 965 s each on 16 vCPUs (AMD EPYC, Intel Xeon).", "r²SCAN+rVV10 elastic constants in VASP, 6 runs (99 to 102 atoms): 671 to 5,325 s each on 16 vCPUs (AMD EPYC, Intel Xeon).", "HSE06 levels in VASP, 4 runs (99 to 102 atoms): 140 to 299 s each on 16 vCPUs (AMD EPYC, Intel Xeon).", "r²SCAN optical spectrum in VASP, 4 runs (99 to 102 atoms): 771 to 959 s each on 16 vCPUs (AMD EPYC)."]}